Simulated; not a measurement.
{"fragment": "cyclo[C(CCH2)CCHCHCH]", "formula": "C7H5", "face": "CoSi₂(110)", "about": "Part of a network of reactions for the thermal atomic layer deposition of CoSi2 on itself. The slab was cut from the crystal at rev-vdW-DF2's lattice (a = 5.349 Å), and is 7.6 Å thick, with its lowest 60% of atoms held and Co and Si outermost. In rev-vdW-DF2 its surface energy is 16% above that of the lowest face that was tried, (111), at chemical potentials midway between those of the film's equilibria with its two neighbouring solids. In rev-vdW-DF2's tests of this slab with Cl, CO and an adatom, a finer k-mesh than the energies' moved an energy of adsorption by up to 0.03 eV (1.8%), a wider cell (where the site was the same) by 0.02 eV (1.3%), and more held layers by 0.03 eV (1.8%), where the percentages are of those energies' mean size.", "method": "Plane-wave PAW DFT. rev-vdW-DF2 made the structures and vibrations, from starts that learned potentials proposed, and r²SCAN+rVV10, optB88-vdW and RPBE are single points on those structures. optB88-vdW is close kin to rev-vdW-DF2, so their agreement shows little, and RPBE has no dispersion, so it binds large fragments too weakly. A star marks what is adsorbed. Each fragment is alone in its cell on a clean face, where a film that grows is crowded and rough. Energies are electronic, with no zero-point energy unless they say so. The slab is Co30Si60, with its lowest 54 atoms held, in a cell of 1.21 nm² by 25 Å, with a dipole correction. Its k-mesh is 2×2 shifted for structures and 3×3 shifted for energies, which are extrapolated from a Gaussian smearing of 0.2 eV. Each energy had a search for lower electronic states. rev-vdW-DF2's also tested for a magnet, and the other methods have spin only where it found one. Free molecules and solids were relaxed in rev-vdW-DF2 too, in cells and meshes of their own, and each method has one cutoff for them and the slab. Atoms count as bonded within 1.22 times the sum of their covalent radii plus 0.1 Å, and hollows of different stacking aren't told apart. Wavenumbers are with the slab held still, so by the reduced mass the stretch of a bond to one of its atoms is too low, by up to about half where that atom is much the lighter.", "search": "The learned potential PET-MAD relaxed 112 starts, which were made by docking it at random sites. It then tried 96 changes to the lowest. Another learned potential relaxed 144 more starts. DFT relaxed 3 of the proposed structures.", "known_errors": ["Against 9 binding energies of H, O and small molecules on Ru, Rh and Ir, derived from measurements, the mean absolute error was 0.33 eV (29% of the mean size) in rev-vdW-DF2, 0.49 (43%) in r²SCAN+rVV10, 0.33 (29%) in optB88-vdW and 0.29 (25%) in RPBE. In rev-vdW-DF2, all of them were too strong. RPBE's error is mostly that of NH₃ and two alkanes, which it binds too weakly or not at all. In rev-vdW-DF2, 7 differences between them of over 0.2 eV (0.61 on average) were 25% off, and 100% had the right sign. So rev-vdW-DF2 missed our pass mark (0.2 eV and 25%, with differences under 50% off and 85% right in sign). Trends between faces are barely tested. No measured case had a halogen, a precursor or a large ligand, or was on Mo or a compound.", "A random 75 early fragments were searched again, about three times as hard and from another seed. In rev-vdW-DF2 that found a state over 0.1 eV lower (3% of a mean formation energy) in 6 of them, by at most 0.8 eV. The larger ones among them had had about 50 to 65 starts on PET-MAD, where later ones have 112."], "first_starts_that_became_something_else_on_PET-MAD": {"cyclo[C(CCH2)CCHCHC]* + H*": 2, "[CH2][C][C]1[C]2[CH]3[CH][CH]123*": 1, "cyclo[C(CCH2)CCCHCH]* + H*": 1, "[C]1[CH2][C]2[CH][CH][CH][C]12*": 1, "others": 1}, "formation_energy_eV": {"reaction": "7 CH4(g) → cyclo[C(CCH2)CCHCHCH]* + 11.5 H2(g)", "rev-vdW-DF2": 7.42, "r²SCAN+rVV10": 8.3, "optB88-vdW": 7.41, "RPBE": 9.55, "range": "2.14 eV, 26% of their mean size (0.89 eV without RPBE)", "signs": "agree"}, "in_rev-vdW-DF2": {"bonded": "C to 1 Co (×2); C to 1 Co and 1 Si (×2)", "bonds_to_the_slab_Å": {"C1–Co(s)": [2.05], "C4–Si(s)": [1.9], "C4–Co(s)": [2.12], "C6–Si(s)": [1.85], "C6–Co(s)": [2.13], "C7–Co(s)": [2.22]}, "own_bonds_Å": {"C1–C4": 1.43, "C4–C5": 1.44, "C5–C6": 1.47, "C6–C7": 1.44, "C7–C9": 1.43, "C5–C11": 1.43, "C9–C11": 1.39}, "bader_charge_e": -1.74, "bader_charges_e": {"C1": -0.14, "C4": -0.73, "C5": -0.03, "C6": -0.83, "C7": -0.13, "C9": -0.03, "C11": -0.04}, "work_function_eV": {"clean": 5.09, "with_it": 4.68}, "d_band_centre_of_the_bonded_atoms_when_clean_eV": -1.17, "largest_move_of_a_slab_atom_Å": 0.23, "wavenumbers_cm-1": "81 145 182 226 244 272 324 358 455 512 560 646 666 690 713 752 804 873 878 943 1025 1047 1056 1127 1169 1219 1287 1317 1397 1415 1431 3001 3069 3102 3113 3130", "poses_and_their_eV_above_it_on_the_structures_mesh": [["C to 1 Co (×2); C to 1 Co and 1 Si (×2)", 0.0], ["C to 1 Co (×2); C to 1 Co and 1 Si; C to 1 Si (×2)", 0.11], ["C to 1 Co (×2); C to 1 Co and 1 Si (×2); C to 1 Si", 0.16]], "structure_Å": "C1 0.00 0.00 2.12; H2 -0.26 0.80 2.82; H3 0.93 -0.51 2.38; C4 -1.05 -0.73 1.48; C5 -2.43 -0.67 1.87; C6 -3.43 -1.66 1.42; C7 -4.56 -1.53 2.29; H8 -5.31 -2.30 2.47; C9 -4.29 -0.46 3.20; H10 -4.97 -0.12 3.97; C11 -3.01 0.03 2.97; H12 -2.53 0.83 3.53; Co(s) 0.00 0.53 0.13; Si(s) -0.53 -1.86 0.04; Co(s) -5.08 -1.23 0.15; Si(s) -3.18 -2.83 0.01"}, "run_times": ["a search for a fragment's poses with the learned potential PET-MAD (102 atoms): 1,184 s on 16 vCPUs (AMD EPYC).", "relaxations with a learned potential, and not DFT (102 atoms): 29 s on one shared H100.", "rev-vdW-DF2 relaxation of a slab, 4 runs (90 to 102 atoms): 25 to 140 s each on 16 vCPUs (AMD EPYC).", "rev-vdW-DF2 single point on a slab, with a search for lower electronic states, 3 runs (90 to 102 atoms): 59 to 470 s each on 16 vCPUs (AMD EPYC, Intel Xeon).", "r²SCAN+rVV10 single point on a slab, with a search for lower electronic states, 2 runs (90 to 102 atoms): 132 to 318 s each on 16 vCPUs (AMD EPYC, Intel Xeon).", "optB88-vdW single point on a slab, with a search for lower electronic states, 2 runs (90 to 102 atoms): 70 to 154 s each on 16 vCPUs (Intel Xeon).", "RPBE single point on a slab, with a search for lower electronic states, 2 runs (90 to 102 atoms): 38 to 84 s each on 16 vCPUs (AMD EPYC, Intel Xeon).", "rev-vdW-DF2 force constants of an adsorbate by finite differences in the DFT code, 2 runs (102 atoms): 939 to 1,029 s each on 16 vCPUs (Intel Xeon)."]}